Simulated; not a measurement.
{"formula": "Na6SeO6", "space_group": "R-3", "property": "relaxed structure and formation energy", "method": {"name": "r²SCAN", "program": "dft", "known_error": "On oxides and halides in our tests, it missed measured formation enthalpies by 0.07 eV per atom and volumes by 1% on average. Its competing phases and elements may have used any of our builds. Put on one zero, their energies agreed within 0.13 meV per atom in nine of ten, but about one magnetic run in fifty ended in another state."}, "notes": ["A learned potential took the relaxation's first steps, and DFT finished it. No distortion of lower symmetry was looked for, except any that an order of spins or orbitals brings, so the crystal may be unstable against one.", "The hull is built from a list of measured and predicted phases of these elements, in the same method. Most of those were relaxed by a learned potential and then loosely by DFT, which in a few left the potential's cell as it was.", "The formation energy is relative to bcc Na, trigonal Se and O₂ molecules.", "Our list of phases has no other structure of this formula, so none was compared.", "The gap in r²SCAN is typically 20 to 30% too narrow, by our tests."], "values": {"formation_energy_eV_per_atom": -1.416, "energy_above_hull_meV_per_atom": 40, "cohesive_energy_eV_per_atom": 3.42, "band_gap_eV": 1.92, "gap_is_direct": false, "least_direct_gap_eV": 2.03, "density_g_per_cm3": 3.24, "volume_Å3_per_atom": 12.34, "magnetic_order": "none", "dimensions_of_bonding": 3, "is_polar": false, "nearest_neighbours_Å": {"Se–O": 1.85, "Na–O": 2.24}, "neighbours": {"Na": "5 O at 2.24 to 2.60 Å", "Se": "6 O at 1.85 Å [SeO₆ octahedron]", "O": "1 Se at 1.85 Å and 5 Na at 2.24 to 2.60 Å"}, "shortest_distances_of_other_pairs_Å": {"Na–Na": 2.87}, "lowest_mixture_of_other_formulas": [{"formula": "Na4SeO5", "space_group": "P-1", "share_of_atoms": 0.769, "formation_energy_eV_per_atom": -1.486, "structure_is_from": "the Materials Project"}, {"formula": "Na2O", "space_group": "Fm-3m", "share_of_atoms": 0.231, "formation_energy_eV_per_atom": -1.356, "structure_is_from": "the Materials Project"}], "energy_above_that_mixture_meV_per_atom": 40}, "structure": {"cell": {"a": 8.834, "c": 7.121}, "sites": [["Na", "18f", 0.0512, 0.2627, 0.6697], ["Se", "3a", 0, 0, 0], ["O", "18f", 0.0431, 0.1883, 0.1514]], "relaxed_in": "r²SCAN", "before_relaxation": {"source": "a calculated one, made by putting other elements into a structure from the Materials Project or the Crystallography Open Database and relaxing it with the learned potential PET-OMat", "space_group": "R-3", "cell": {"a": 8.919, "c": 7.57}, "sites": [["Na", "18f", 0.0542, 0.261, 0.6795], ["Se", "3a", 0, 0, 0], ["O", "18f", 0.047, 0.1908, 0.1448]]}}, "notes_on_the_results": {"notes": ["Through its 5 O, Na shares edges with 6 Na and 2 Se, and corners with 8 Na (Na–O–Na 82 to 160°) and 1 Se. Through its 6 O, Se shares edges with 12 Na, and corners with 6 Na.", "No moments survive from a start with parallel spins.", "The band gap is indirect, from the zone-boundary point k = (0.5, 0, 0.5) to Γ. The least direct gap lies at Γ. Here k is in the reciprocal axes of the conventional cell."]}, "run_times": {"relaxation_and_ground_state": ["The learned potential PET-MAD, first guess at the structure, which DFT may not use (13 atoms): 9 s on 4 vCPUs (AMD EPYC).", "r²SCAN single point, 2 runs (13 atoms): 11 s (4×4×4 k-mesh, spin-polarised) and 12 s (275 k-points) on 4 vCPUs (Intel Xeon).", "r²SCAN relaxation (13 atoms, 4×4×4 k-mesh, 6 steps): 15 s on 4 vCPUs (Intel Xeon).", "r²SCAN single point with band energies, 2 runs (13 atoms, 4×4×4 k-mesh): 8 s (bands at 32 k-points) and 17 s (bands at 80 k-points) on 4 vCPUs (Intel Xeon).", "Together these used 4.8 vCPU-minutes."]}}